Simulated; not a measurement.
{"formula": "Tl3O4", "space_group": "Fd-3m", "property": "plasma frequency and Fermi velocity", "method": {"name": "r²SCAN", "program": "The DFT code and BoltzTraP2 26.3.1", "known_error": "In our tests on 28 metals, its plasma frequencies missed the measured ones by 13% in the median and were mostly too high, most of all in the magnets Fe and FeSn, at 1.7 and 2.6 times the measured."}, "notes": ["BoltzTraP2 interpolated the bands from 104 irreducible k-points. The sums over the Fermi surface are at 300 K, without spin–orbit coupling. The plasma frequency is Drude's, unscreened. All electrons are taken to have one mean free path λ, which isn't calculated. Correlations that make electrons heavier are left out."], "structure": {"origin_choice": 2, "cell": {"a": 9.663}, "sites": [["Tl", "8a", 0.125, 0.125, 0.125], ["Tl", "16d", 0.5, 0.5, 0.5], ["O", "32e", 0.2624, 0.2624, 0.2624]], "relaxed_in": "r²SCAN", "starting_structure": "a calculated one, made by putting other elements into a structure from the Materials Project or the Crystallography Open Database and relaxing it with the learned potential PET-OMat"}, "values": {"plasma_frequency_eV": 3.02, "rms_fermi_velocity_1e5_m_per_s": 4.72, "resistivity_times_mean_free_path_1e-16_ohm_m2": 26.9}, "ground_state": {"method": "r²SCAN", "program": "dft", "energy_above_hull_meV_per_atom": 34, "magnetic_order": "none"}, "notes_on_the_results": {"notes": ["On their own k-mesh, these sums have 0.25 states per eV and atom at the Fermi level."]}, "run_times": {"this_property": ["r²SCAN single point with band energies, 2 runs (14 atoms, 6×6×6 k-mesh): 14 s (bands at 20 k-points) and 17 s (bands at 45 k-points) on 4 vCPUs (Intel Xeon).", "r²SCAN single point with band energies, 3 runs (14 atoms, 6×6×6 k-mesh): from 7 s (bands at 104 k-points) to 24 s (bands at 320 k-points) on 16 vCPUs (Intel Xeon), summing to 52 s.", "BoltzTraP2, band interpolation and Boltzmann transport, 3 runs (14 atoms, 2 bands): from 3 s (104 irreducible k-points) to 5 s (45 irreducible k-points) on 4 vCPUs (AMD EPYC), summing to 12 s.", "Together these used 17 vCPU-minutes."]}}